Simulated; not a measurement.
{"formula": "CaMnSnBr6", "space_group": "P-31c", "property": "Bader charges", "method": {"name": "r²SCAN+U+rVV10 (U = 1.7 eV on Mn), with Bader's analysis of the density", "program": "our DFT code", "known_error": "In our tests on over 100 crystals, our DFT code's and VASP's mean charges of an element differed by 0.01 e in the median, and by about 0.3 e at most, in perchlorates, where our DFT code's match a calculation with all the electrons."}, "notes": ["A Bader charge is not an oxidation state: in a salt it's usually smaller, and in an alloy it also counts how the atoms share the space.", "Our own script averages the atoms' charges, and gives any maximum of the density on a bond between two like atoms of a non-metal or metalloid to those atoms.", "The values leave out spin–orbit coupling.", "The remaining notes are on the crystal's structure and ground state.", "In our tests on five chlorides and bromides, the gap in r²SCAN with a U was up to 1.5 eV too narrow.", "With spin–orbit coupling a gap in r²SCAN+U+rVV10 is usually too narrow, so it needn't be nearer the real one than the gap without.", "r²SCAN+U+rVV10 can choose the wrong magnetic order, or give one to a crystal that really has none."], "values": {"mean_charges_e": {"Ca": 1.56, "Mn": 1.36, "Sn": 1.25, "Br": -0.7}, "mean_basin_volumes_Å3": {"Ca": 13.6, "Mn": 12.3, "Sn": 23.8, "Br": 37.8}}, "structure": {"cell": {"a": 7.085, "c": 12.779}, "sites": [["Ca", "2c", "1/3", "2/3", 0.25], ["Mn", "2d", "2/3", "1/3", 0.25], ["Sn", "2b", 0, 0, 0], ["Br", "12i", 0.0195, 0.3609, 0.6277]], "relaxed_in": "r²SCAN+U+rVV10 (U = 1.7 eV on Mn)", "starting_structure": "a calculated one from the Alexandria database"}, "ground_state": {"method": "r²SCAN+U+rVV10", "program": "our DFT code", "energy_above_hull_meV_per_atom": 37, "magnetic_order": "antiferromagnetic"}, "run_times": {"this_property": ["Our DFT code, r²SCAN+U+rVV10 single point with Bader charges (18 atoms, 75 k-points, spin-polarised): 34 s on 16 vCPUs (Intel Xeon)."]}}